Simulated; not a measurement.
{"series": "CH3CH(CH3)OH* → CH3CH(CH3)O* + H* on Ir(111)", "what_changes": "the layer that covers the face", "about": "These values are gathered from the members' own records, and the series may have further members that aren't given here. A pair of members is compared in the methods that have both. The methods disagree on it if two put it in opposite orders, each by more than any stated margin, and it's otherwise too close to tell if one is within that margin. Signs are counted likewise. A percentage is null where the mean size is within the margin. Agreement between methods doesn't show that they're right.", "quantities": [{"quantity": "the top above the free molecule, in eV", "methods_and_checks": ["Plane-wave PAW DFT. rev-vdW-DF2 made the structures and vibrations, from starts that learned potentials proposed, and r²SCAN+rVV10, optB88-vdW and RPBE are single points on those structures. optB88-vdW is close kin to rev-vdW-DF2, so their agreement shows little. RPBE has no dispersion, so it binds large fragments too weakly, to the slab and to each other. A star marks what is adsorbed. Energies are electronic, with no zero-point energy unless they say so. PET-MAD ran with D3 dispersion. A covered cell keeps its whole layer, and no barrier to getting through that is counted. Against 15 barriers of small molecules on Ru, Rh, Ir and NiAl, derived from measurements (three are those of functionals that match molecular beams, one of them RPBE), the mean absolute error was 0.41 eV (46% of the mean size) in rev-vdW-DF2, 0.50 (55%) in r²SCAN+rVV10, 0.35 (39%) in optB88-vdW and 0.16 (18%) in RPBE. On average rev-vdW-DF2 put the 7 from the gas 0.56 eV (77%) too low, the 5 splittings on the surface 0.29 eV (31%) too low and the 3 recombinations 0.28 eV (22%) too high. In rev-vdW-DF2, 29 differences between them of over 0.2 eV (0.87 on average) were 58% off, and 86% had the right sign. So rev-vdW-DF2 missed our pass mark (0.2 eV and 25%, with differences under 50% off and 85% right in sign). RPBE met it. Trends between faces are barely tested. No measured case had a halogen, a precursor or a large ligand, or was on Mo or a silicide. That check is of clean faces. Among spectators only two values were checked, water's binding among O on Ru and CO's barrier to burning among O on Rh (with 0.44 of a layer, against the measured 0.5), and the mean absolute error was 0.18 eV (20% of the mean size) in rev-vdW-DF2, 0.33 (37%) in r²SCAN+rVV10, 0.18 (21%) in optB88-vdW and 0.27 (30%) in RPBE. These are too few for a pass."], "members": [{"member": "none", "rev-vdW-DF2": -0.16, "r²SCAN+rVV10": -0.34, "optB88-vdW": -0.16, "RPBE": 0.93}, {"member": "(Cp)*, 3 in the cell, or 1.9 a nm² (Cp is cyclopentadienyl, C5H5)", "note": "Its own record lists doubts. ", "rev-vdW-DF2": -0.09, "r²SCAN+rVV10": -0.24, "optB88-vdW": -0.17, "RPBE": 1.03}, {"member": "(EtCp)*, 3 in the cell, or 1.9 a nm² (EtCp is ethylcyclopentadienyl, C7H9)", "note": "Its own record lists doubts.", "rev-vdW-DF2": -0.18, "r²SCAN+rVV10": -0.31, "optB88-vdW": -0.27, "RPBE": 0.95}, {"member": "(MeCp)*, 3 in the cell, or 1.9 a nm² (MeCp is methylcyclopentadienyl, C6H7)", "note": "Its own record lists doubts.", "rev-vdW-DF2": -0.05, "r²SCAN+rVV10": -0.21, "optB88-vdW": -0.14, "RPBE": 1.23}, {"member": "hfac*, 3 in the cell, or 1.9 a nm² (hfac is hexafluoroacetylacetonate, C5HO2F6)", "note": "Its own record lists doubts.", "rev-vdW-DF2": -0.13, "r²SCAN+rVV10": -0.34, "optB88-vdW": -0.27, "RPBE": 1.32}, {"member": "Me-amd*, 4 in the cell, or 2.5 a nm² (Me-amd is N,N'-dimethylacetamidinate, C4H9N2)", "note": "Its own record lists doubts.", "rev-vdW-DF2": -0.08, "r²SCAN+rVV10": -0.22, "optB88-vdW": -0.19, "RPBE": 1.43}, {"member": "CH2CHCH2*, 3 in the cell, or 2.9 a nm²", "note": "Its own record lists doubts.", "rev-vdW-DF2": -0.05, "r²SCAN+rVV10": -0.17, "optB88-vdW": -0.04, "RPBE": 1.59}, {"member": "PF3*, 3 in the cell, or 2.9 a nm²", "note": "Its own record lists doubts.", "rev-vdW-DF2": -0.2, "r²SCAN+rVV10": -0.34, "optB88-vdW": -0.3, "RPBE": 1.02}, {"member": "acac*, 5 in the cell, or 3.1 a nm² (acac is acetylacetonate, C5H7O2)", "note": "Its own record lists doubts. ", "r²SCAN+rVV10": 0.22, "optB88-vdW": 0.44, "RPBE": 2.54}, {"member": "CO*, 8 in the cell, or 7.8 a nm²", "note": "Its own record lists doubts. ", "rev-vdW-DF2": 0.26, "r²SCAN+rVV10": 0.03, "optB88-vdW": 0.19, "RPBE": 1.98}, {"member": "Cl*, 8 in the cell, or 7.8 a nm²", "note": "Its own record lists doubts.", "rev-vdW-DF2": 0.8, "r²SCAN+rVV10": 0.76, "optB88-vdW": 0.7, "RPBE": 2.3}, {"member": "F*, 12 in the cell, or 11.6 a nm²", "note": "Its own record lists doubts.", "rev-vdW-DF2": -0.89, "r²SCAN+rVV10": -1.19, "optB88-vdW": -0.93, "RPBE": 0.72}]}]}